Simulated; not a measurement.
{"formula": "OsBrCl3", "space_group": "P2_1/c", "property": "electric field gradients and quadrupole couplings", "method": {"name": "r²SCAN+rVV10", "program": "dft", "known_error": "These runs use the DFT code's usual PAW data, as the ground state did."}, "notes": ["The gradients are for atoms at rest. Vzz is the tensor's principal value of largest size. A coupling is the size of eQVzz/h, for the isotope's tabulated quadrupole moment Q (Stone, IAEA, INDC(NDS)-0833, 2021). A site's number counts its element's sites in the structure's order.", "Spin–orbit coupling is left out, which can move the gradients at and beside Os. In our tests it moved some heavy elements' by next to nothing, and Bi's in Bi₂Se₃ by over half.", "We haven't compared a gradient at Os with measurement, so the known error doesn't cover it.", "The gradients are those of the magnetic state, whose order, uneven filling of the orbitals or slight distortion can give a site a gradient or an asymmetry that the structure's symmetry forbids. Where it makes a site's atoms differ, the largest is given. An NQR line leaves out the hyperfine field of that order, which would split it.", "The gradient at Os depends on how its open d shell is filled, which spin–orbit coupling, left out here, can change. In our tests on four salts of Fe with nearly degenerate d orbitals, the splittings were mostly 1.6 to 3 times too large.", "The remaining notes are on the crystal's structure and ground state.", "Without a U, the gap in r²SCAN+rVV10 of a compound with moments on an open d shell can be several times too narrow.", "The magnetic orders were compared without spin–orbit coupling, which is strong on Os, and can change which is lowest.", "r²SCAN+rVV10 can choose the wrong magnetic order, or give one to a crystal that really has none."], "caution": "Some of these results are doubtful; see the notes after them.", "values": {"sites": {"Os": {"Vzz_1e21_V_per_m2": -6.19, "asymmetry": 0.86, "Vzz_axis": "at 37° to its shortest bond (to Cl)", "isotope": "189Os", "quadrupole_coupling_size_MHz": 129, "highest_NQR_line_MHz": 72.0}, "Br": {"Vzz_1e21_V_per_m2": 28.6, "asymmetry": 0.19, "isotope": "79Br", "quadrupole_coupling_size_MHz": 213, "highest_NQR_line_MHz": 107}, "Cl1": {"Vzz_1e21_V_per_m2": -20.2, "asymmetry": 0.48, "isotope": "35Cl", "quadrupole_coupling_size_MHz": 39.9, "highest_NQR_line_MHz": 20.7}, "Cl2": {"Vzz_1e21_V_per_m2": 20.4, "asymmetry": 0.75, "isotope": "35Cl", "quadrupole_coupling_size_MHz": 40.4, "highest_NQR_line_MHz": 22.0}, "Cl3": {"Vzz_1e21_V_per_m2": 13.5, "asymmetry": 0.24, "isotope": "35Cl", "quadrupole_coupling_size_MHz": 26.7, "highest_NQR_line_MHz": 13.5}}}, "structure": {"cell": {"a": 8.699, "b": 5.906, "c": 13.202, "beta": 132.26}, "sites": [["Os", "4e", 0.0033, 0.0623, 0.1331], ["Br", "4e", 0.3459, 0.217, 0.264], ["Cl", "4e", 0.1036, 0.7391, 0.5686], ["Cl", "4e", 0.1236, 0.6098, 0.8398], ["Cl", "4e", 0.3111, 0.1028, 0.9922]], "relaxed_in": "r²SCAN+rVV10", "starting_structure": "a calculated one from the Alexandria database"}, "ground_state": {"method": "r²SCAN+rVV10", "program": "dft", "energy_above_hull_meV_per_atom": 57, "magnetic_order": "antiferromagnetic"}, "notes_on_the_results": {"notes": ["By Löwdin's projections in the DFT code, Os's d orbitals hold 6.49 electrons, and dxy + dx²−y² − (dxz + dyz)/2 − dz² is +0.09, with z along the axis of Vzz. These counts move charge from anions to cations, so they compare only between sites with like neighbours, and to about 0.03 electron. A positive imbalance makes Vzz more positive, but uneven p orbitals, which aren't counted, often outweigh it.", "Where the asymmetry is near 1, Vzz's sign and axis say little.", "The remaining notes are on the crystal's structure and ground state.", "Started from a learned potential's guess instead, DFT relaxes the crystal into another form, with space group P2_1/c and 23.88 Å³ per atom, which is 4 meV per atom lower.", "By the formula's charges, its Os has four 5d electrons, and in an octahedron spin–orbit coupling usually leaves such an ion with no moment (J = 0). So the real crystal may well have no moments on Os, and no order of them. In our tests K₂OsBr₆ and Ba₂YIrO₆ kept their moments even with the coupling, though both are really non-magnetic (Warzanowski et al., doi:10.1103/PhysRevB.108.125120, 2023; and Hammerath et al., arXiv:1707.06027, 2017)."]}, "run_times": {"this_property": ["r²SCAN+rVV10 single point with electric field gradients (20 atoms, 90 k-points, spin-polarised): 4.2 min on 4 vCPUs (Intel Xeon).", "r²SCAN+rVV10 single point (20 atoms, 90 k-points, spin-polarised): 2.2 min on 16 vCPUs (Intel Xeon).", "Together these used 52 vCPU-minutes."]}}